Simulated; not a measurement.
{"formula": "Pd7InSn2", "space_group": "I4/mmm", "property": "electric field gradients and quadrupole couplings", "method": {"name": "r²SCAN", "program": "our DFT code", "known_error": "In our tests on 74 crystals, 83 quadrupole couplings of various elements lay typically 10% from the measured ones, and within 25% four times in five, though small ones can be far off."}, "notes": ["The gradients are for atoms at rest. Vzz is the tensor's principal value of largest size. A coupling is the size of eQVzz/h, for the isotope's tabulated quadrupole moment Q (Stone, IAEA, INDC(NDS)-0833, 2021). A site's number counts its element's sites in the structure's order.", "Spin–orbit coupling is left out, which can move the gradients at and beside In and Sn. In our tests it moved some heavy elements' by next to nothing, and Bi's in Bi₂Se₃ by over half."], "caution": "Some of these results are doubtful; see the notes after them.", "values": {"sites": {"Pd1": {"Vzz_1e21_V_per_m2": -4.76, "asymmetry": 0.0, "isotope": "105Pd", "quadrupole_coupling_size_MHz": 75.9, "highest_NQR_line_MHz": 22.8}, "Pd2": {"Vzz_1e21_V_per_m2": 5.53, "asymmetry": 0.0, "isotope": "105Pd", "quadrupole_coupling_size_MHz": 88.2, "highest_NQR_line_MHz": 26.5}, "Pd3": {"Vzz_1e21_V_per_m2": 5.02, "asymmetry": 0.72, "isotope": "105Pd", "quadrupole_coupling_size_MHz": 80.1, "highest_NQR_line_MHz": 22.2}, "In": {"Vzz_1e21_V_per_m2": -1.93, "asymmetry": 0.0, "Vzz_axis": "along c", "isotope": "115In", "quadrupole_coupling_size_MHz": 36.0, "highest_NQR_line_MHz": 6.0}, "Sn": {"Vzz_1e21_V_per_m2": -7.58, "asymmetry": 0.0}}}, "structure": {"cell": {"a": 4.076, "c": 21.517}, "sites": [["Pd", "2a", 0, 0, 0], ["Pd", "4d", 0, 0.5, 0.25], ["Pd", "8g", 0, 0.5, 0.0904], ["In", "2b", 0, 0, 0.5], ["Sn", "4e", 0, 0, 0.1696]], "relaxed_in": "r²SCAN", "starting_structure": "a calculated one from the Alexandria database"}, "ground_state": {"method": "r²SCAN", "program": "our DFT code", "energy_above_hull_meV_per_atom": 72, "magnetic_order": "none"}, "notes_on_the_results": {"notes": ["By Löwdin's projections, In's p orbital along the axis of Vzz holds 0.72 electrons, and the two across it 0.66 each on average. These counts move charge from anions to cations, so they compare only between sites with like neighbours, and to about 0.03 electron. In our tests an imbalance of under 0.2 electron followed the gradient poorly.", "The gradient at Pd1, Pd2 and Pd3 is what is left of large parts that cancel. In our repeats of gradients over 0.3 × 10²¹ V/m² that passed our other checks, our DFT code's and VASP's sizes differed by over a quarter at 3 of 36 sites of Pd and 12 of 55 of Pt.", "At Pd1, Pd2, Pd3 and Sn, a coarser mesh of k-points may change the gradient by up to a quarter, or by 0.04 × 10²¹ V/m² where it is small."]}, "run_times": {"this_property": ["Our DFT code, r²SCAN single point with electric field gradients (10 atoms, 2,304 k-points): 20 s on 16 vCPUs (AMD EPYC).", "Our DFT code, r²SCAN single point with electric field gradients (10 atoms, 1,024 k-points): 64 s on 4 vCPUs (Intel Xeon).", "Our DFT code, r²SCAN single point (10 atoms, 576 k-points): 57 s on 4 vCPUs (Intel Xeon).", "Together these used 13 vCPU-minutes."]}}